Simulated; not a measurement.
{"formula": "Zr2NbMoC4", "space_group": "R3m", "property": "optical response and colour of a metal", "method": {"name": "r²SCAN", "program": "dft", "known_error": "In our tests on 21 metals, its reflectance near 633 nm missed the measured one by 4 percentage points in the median, but by 19 to 28 in copper, TiN and AuAl₂, and in an earlier test by 38 in VN."}, "notes": ["The spectrum is that of independent particles, without local fields or spin–orbit coupling. The free electrons' damping isn't calculated, but taken as 0.1 eV. The transitions between bands are smeared by 0.1 eV, and their lifetimes, which would smooth peaks and dips, are left out.", "A reflectance is a flat surface's at normal incidence, and the colour is that of its mirror reflection in daylight. They and ε are means over polarisations. The film is free-standing and has that mean ε, and the sunlight is AM1.5G. The sphere is far smaller than the wavelength, and a value for a range is a mean over photon energy. The dip is the lowest clear local minimum from 390 to 750 nm, and its place is only rough.", "The lowest plasmon is taken as the first energy at which ε₁ rises through zero with an ε₂ under 2, or under 5 if that zero is sharp. The strongest peak of energy loss can lie far higher. Over 8 eV ε₁ often grazes zero, so the plasmon can be many eV wide, and another zero could have counted. Its energy hasn't been tested against measurement."], "structure": {"cell": {"a": 3.233, "c": 31.389}, "sites": [["Zr", "3a", 0, 0, 0], ["Zr", "3a", 0, 0, 0.2457], ["Nb", "3a", 0, 0, 0.4932], ["Mo", "3a", 0, 0, 0.7493], ["C", "3a", 0, 0, 0.1206], ["C", "3a", 0, 0, 0.3772], ["C", "3a", 0, 0, 0.6227], ["C", "3a", 0, 0, 0.8678]], "relaxed_in": "r²SCAN", "starting_structure": "a calculated one from the Materials Project"}, "values": {"unscreened_plasma_energy_of_free_electrons_eV": 3.64, "least_unscreened_plasma_energy_over_polarisations_eV": 3.54, "polarisation_of_plasmon_and_onset": "none, as they are those of the mean ε", "lowest_plasmon_eV": 22.0, "interband_onset_eV": null, "reflectance_percent": {"450 nm": 38, "550 nm": 43, "633 nm": 48, "650 nm": 51}, "permittivity_at_633_nm": {"ε1": -0.41, "ε2": 13}, "dip_in_reflectance": {"wavelength_nm": 460, "reflectance_percent": 38}, "interband_ε2": {"0.5 eV": 44, "0.75 eV": 51, "1 eV": 32, "1.25 eV": 31, "1.5 eV": 31, "2 eV": 13, "3 eV": 12, "5 eV": 11}, "plasmonic_quality_−ε1/ε2_at_633_nm": 0.03, "colour_CIELAB": {"L*": 72, "a*": 2, "b*": 6, "C*": 6}, "sunlight_absorbed_by_an_opaque_piece_percent": 46, "daylight_through_a_10_nm_film_percent": 34, "width_of_hyperbolic_range_eV": 0.0, "absorption_of_a_small_sphere_in_water_um2_per_um3": {"400 to 700 nm": 14, "700 to 1350 nm": 4.8}, "mean_interband_ε2_from_800_to_2500_nm": 38}, "ground_state": {"method": "r²SCAN", "program": "dft", "energy_above_hull_meV_per_atom": 91, "magnetic_order": "none"}, "notes_on_the_results": {"notes": ["The free electrons' plasma energy is 3.64 eV (3.7 across c and 3.5 along c). The mean ε₁ first rises through zero at 0.50 eV, but with an ε₂ of 54 that is too damped to count as a plasmon. The lowest zero that is sharp, or has little loss, is the plasmon at 22.00 eV.", "Up to 8 eV, the mean ε₂ of the transitions between bands has local peaks of 52 at 0.7 eV and 17 at 3.3 eV. It is already over 1 at 0.3 eV, the lowest energy that is looked at, so no onset is given. A clear window, in which it stays under 1 just above the plasmon, is looked for only where the plasmon lies under 5 eV.", "At 633 nm, depending on the polarisation, it reflects 46% across c and 50% along c, a contrast of 4 points.", "Between 0.5 and 5 eV, a small sphere of it in water absorbs with its most prominent peak at 2.44 eV, where its cross-section for each volume is 16 μm² per μm³ and ε is 1.2 + 12i for the polarisation that absorbs most. By 5 eV that cross-section has risen further, to 42. The sphere's plasmon needs ε₁ near −3.5 and a small ε₂.", "From 4.42 eV to 5.01 eV, ε₁ is negative for one polarisation and positive for another, and that is the widest of several such stretches. But to count as hyperbolic it has to be larger in size than ε₂ in both, and no such range is 0.05 eV wide. Within that stretch it comes nearest at 4.92 eV, where ε is 1.4 + 11i across c and −0.32 + 11i along c."]}, "run_times": {"this_property": ["r²SCAN single point with independent-particle optics (8 atoms, 675 k-points, 87 bands, k·p interpolation between the k-points): 83 s on 4 vCPUs (Intel Xeon)."]}}